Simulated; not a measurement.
{"formula": "BaPdCr2O8", "space_group": "P-3", "property": "effective masses", "method": {"name": "r²SCAN without spin–orbit coupling or phonons, as the bare bands' conductivity masses, averaged over each edge's carriers at 300 K", "program": "The DFT code and BoltzTraP2 26.3.1", "known_error": "We have no test on magnets or on bands as narrow as its electrons' and holes', whose masses depend strongly on the functional, and whose real carriers often hop as small polarons."}, "notes": ["A carrier's mass is the harmonic mean over directions.", "The distance to the next band is the least at one k-point, among the states within 0.1 eV of the edge.", "A density-of-states mass is that of one band with both spins which would hold as many carriers.", "The moments are held in their order, which a real crystal may have lost at 300 K. Another order, even of nearly the same energy, can halve or double a heavy mass.", "Values are capped at 50 mₑ. A heavier mass is only rough, and the interpolation's noise can make it far too light.", "Coordinates of k are in the reciprocal axes of the conventional cell.", "The remaining notes are on the crystal's structure and ground state.", "r²SCAN can choose the wrong magnetic order, or give one to a crystal that really has none."], "caution": "Some of these results are doubtful; see the notes after them.", "structure": {"cell": {"a": 5.247, "c": 7.489}, "sites": [["Ba", "1a", 0, 0, 0], ["Pd", "1b", 0, 0, 0.5], ["Cr", "2d", "1/3", "2/3", 0.2526], ["O", "2d", "1/3", "2/3", 0.0343], ["O", "6g", 0.0697, 0.3399, 0.3181]], "relaxed_in": "r²SCAN", "starting_structure": "a calculated one from the Alexandria database"}, "values": {"electron_mass_mₑ": 6.1, "electron_masses_by_direction_mₑ": {"in the ab plane": 4.2, "along c": "over 50"}, "electron_density_of_states_mass_mₑ": 10, "effective_density_of_conduction_states_at_300_K_per_cm3": 8.1e+20, "conduction_bottom_at": "near k = (0.35, −0.14, 0.26)", "distance_to_the_next_conduction_band_of_its_spin_eV": 0.0, "distance_to_the_conduction_bottom_of_the_other_spin_eV": 0.45, "hole_mass_mₑ": 3.2, "hole_masses_by_direction_mₑ": {"in the ab plane": 2.8, "along c": 4.4}, "hole_density_of_states_mass_mₑ": 3.7, "effective_density_of_valence_states_at_300_K_per_cm3": 1.8e+20, "valence_top_at": "L", "distance_to_the_next_valence_band_of_its_spin_eV": 0.09, "distance_to_the_valence_top_of_the_other_spin_eV": 0.85}, "ground_state": {"method": "r²SCAN", "program": "dft", "energy_above_hull_meV_per_atom": 40, "magnetic_order": "ferromagnetic", "kind_of_order_is_decided_in_this_method": false}, "notes_on_the_results": {"notes": ["Electrons, whose edge lies at a point near k = (0.35, −0.14, 0.26): 4.20 mₑ in the ab plane and 59 along c, with a harmonic mean of 6.08. Their density-of-states mass, that of one band with both spins which would hold as many carriers as all their valleys do, is 10.1 mₑ. At the edge's own wavevector, the next band of its spin lies 0.24 eV higher. Among the states within 0.1 eV of the edge, that vertical distance falls to zero. The other spin's edge lies about 0.45 eV higher.", "The gap of these bands, 1.08 eV, is well under HSE06's, 2.31, so their edges may be other states than the real ones, or have other shapes.", "The remaining notes are on the crystal's structure and ground state.", "The magnetic order is undecided, since the lowest states are too close to rank with confidence.", "The gap depends on the order: in r²SCAN and on the same k-points, another state, with opposed spins and no net moment, has a gap that is 0.06 eV wider.", "Without a U, the gap in r²SCAN of a compound with moments on an open d shell can be several times too narrow."]}, "run_times": {"this_property": ["r²SCAN single point with band energies, 5 runs (12 atoms, 192 k-points, spin-polarised): from 8 s (bands at 1 k-point) to 35 s (bands at 320 k-points) on 16 vCPUs (AMD EPYC), summing to 1.9 min.", "BoltzTraP2, band interpolation and Boltzmann transport (12 atoms, 5 bands, 317 irreducible k-points): 6 s on 4 vCPUs (AMD EPYC).", "Together these used 31 vCPU-minutes."]}}